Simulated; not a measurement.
{"property": "core-level binding energies and their shifts (XPS)", "surface": "α-cristobalite SiO₂(101) with 4.9 single silanols per nm²", "species": "Ta(OEt)5 (pentaethoxotantalum), adsorbed whole. Its Ta is bonded to 1 O of the surface. It accepts 2 hydrogen bonds.", "structure_from": "r²SCAN+rVV10 in our DFT code relaxed it, after a search with a learned potential. It's the lowest structure found in which the adsorbate stays whole, and its reactions, which may lead lower, weren't searched for. In that functional it lies at -1.61 eV from the clean slab and the free adsorbate.", "series": ["Core levels after adsorption of compounds of Ta on α-cristobalite SiO₂(101) with 4.9 single silanols per nm², changing the ligands", "Core levels after adsorption of Ta(OEt)5 on the metals, nitrides and oxides that meet in selective deposition, changing the surface"], "slab": "The slab was cut from the bulk crystal, with two sheets of tetrahedra. Its lowest layers are held at the bulk's places, and their cut bonds are capped with H. Its top was annealed with the learned potential PET-MAD-S 1.6, and r²SCAN+rVV10 then chose among several forms. Here its cell has 69 O, 32 Si, 41 H, Ta and 10 C in all, on 1.63 nm², which makes 0.61 of the added species per nm².", "definition": "A binding energy is the energy that takes one electron out of that atom's core shell, with the other electrons relaxed and the nuclei held, as in the main line of an X-ray photoelectron spectrum (XPS). It counts from the clean face's vacuum level, with the substrate's own lines held where they are on the clean face, as spectra are aligned in practice. A measured spectrum counts from the sample's Fermi level, and so lies several eV lower, so it's the distances between the lines here, the substrate's included, that compare with one. A shift is this line less the other, so that a positive one is a higher binding energy. Its initial-state part is the change in the depth of the shell's Kohn–Sham level without a hole, and its final-state part is the rest, which is negative where the hole is better screened. Satellites, multiplets and vibrations are left out.", "method": "Plane-wave PAW DFT in VASP 6.6.1, in r²SCAN, HSE06 and PBEsol, all on that one structure, with a cutoff of 450 eV, real-space projectors, Gaussian smearing of 0.05 eV, the Γ point, and the Coulomb kernel cut off across the vacuum. The PAW files are O, Si_GW, H, Ta_pv and C. Each energy is the difference of two self-consistent total energies, with and without the hole (ΔSCF). The hole is spherical and has no spin, and the rest of the core is frozen. The runs have no spin. The electron leaves the slab. Our own classical correction turns the thin slab, with a hole in every cell, into a thick solid with one hole. It treats the hole as a charge in a layered dielectric (after Komsa and Pasquarello, Phys. Rev. Lett. 110, 095505, 2013), whose permittivity is the slab's own answer to a field in r²SCAN. With a hole the bands' fillings are held, with few or no empty bands, so VASP's warnings of too few bands and of their order are expected. The energy is minimised until a step gains under 3 meV, or for at most 16 steps (twice, if those still gain over 30), in PBEsol from the ground state's orbitals, and then in each other functional from the last one's. That aims at the state which grows out of the ground state, though where the hole pulls an empty level down, electrons can drift into it. Charges are Bader's, from critic2, and count the hole's own. They're only a rough guide to a shift, since a hole makes its atom's basin swell, and the border between two atoms of one element moves easily. So a species' gain of Bader electrons overstates what the hole draws from the slab, most of all where its atom is bonded to the surface. A bond here is a distance within about 0.4 Å of the sum of two covalent radii.", "scale": "The calculation gives only differences, so each functional is made to match one measured line of each element, which no shift depends on: Ta 4f7/2 at 21.6 eV from the Fermi level in tantalum (as given by the X-Ray Data Booklet), with HSE06 made to match r²SCAN on TaCl5 gas instead; O 1s at 539.9 eV in H2O gas (as given by Ozaki et al., 2016); C 1s at 290.84 eV in CH4 gas (as given by Wang and Chong, 2025); Si 2p3/2 at 107.1 eV in SiH4 gas (our estimate from the 107.3 eV that Ozaki et al., 2016 give for Si 2p, which we take for the doublet's centre). ", "known_errors": "Our lab check was on OH, water and small molecules on oxides, half of them on TiO₂. r²SCAN missed 14 measured shifts between two lines of one element in one sample by 0.30 eV on average, or 11% of their mean size (HSE06 by 0.31 eV and PBEsol by 0.29 eV), and by 1.1 at most, and had the right sign in 14 of the 14 of 0.2 eV or more. It missed 4 distances between lines of unlike elements by 0.34 eV on average, or 0.16% (HSE06 by 0.26 eV and PBEsol by 0.53 eV), and by 0.5 at most. That met our own marks. It had no case like this one, with such a species on this sort of substrate, so these values' errors may be larger. A transition metal's own line in a compound is less sure: r²SCAN missed 6 measured shifts of Ti, Cr, Fe and Co between gases by 0.45 eV on average, or 18% (HSE06 by 0.30 eV). The scale of Ta is set in a metallic crystal, and carries over to other materials less well. On such scales r²SCAN's binding energies of gases were off from measurements by -0.1 to +0.1 eV for Sn, -1.2 to -0.3 eV for Ti, -1.1 to -0.3 eV for Cr, +0.3 to +0.4 eV for Fe and +0.2 to +0.9 eV for Co (at most 0.3%), and no other element was tested. A distance between such a line and another element's has that error too, and shifts between like compounds should be surer. On the molecules by which we chose the PAW files, r²SCAN's shifts differed on average from those of all-electron PySCF, whose whole core relaxes, by 0.19 eV for Ta (6%; 3 molecules; 0.07 eV in the final-state part alone), 0.03 eV for O (2%; 8 molecules; 0.05 eV in the final-state part alone), 0.05 eV for C (1%; 10 molecules; 0.03 eV in the final-state part alone) and 0.18 eV for Si (7%; 6 molecules; 0.11 eV in the final-state part alone). In tests on a few insulators and semiconductors, a line moved by 0.03 eV on average and 0.16 at most with the holes twice as far apart, at the same coverage (21 holes, in PBEsol); by 0.03 eV on average and 0.10 at most with a thicker slab (9 holes, in PBEsol); by 0.01 eV on average and 0.08 at most with a finer k-mesh (15 holes, in PBEsol); by 0.03 eV on average and 0.13 at most with a cutoff of 600 eV and exact projectors (9 holes, in r²SCAN). Between our thin slabs of one compound, the distance of the substrate's own lines from each other varies by up to about 0.4 eV (0.7 in SrTiO₃). No shift of a surface species from a free molecule was checked against measurements, and such a one also has the error of the face's vacuum level. The lines are for this coverage, and include the field of the species in the other cells. In three PBEsol tests outside metals, a quarter of the coverage moved a line by 0.14 to 0.37 eV, or 14 to 27% of the species' change to the vacuum level. A line also depends on its structure: bonds 0.02 Å shorter moved one molecule's Hf 4f by 0.22 eV.", "substrate": {"about": "Its own lines are of a hole on one atom near the clean slab's middle, which is only 4 Å under its outermost atoms, moved by their initial-state shifts to the mean of that element's atoms there.", "binding_energy_eV": {"Si 2p3/2": {"r²SCAN": 108.64, "HSE06": 108.69, "PBEsol": 108.4}, "O 1s": {"r²SCAN": 537.97, "HSE06": 537.95, "PBEsol": 537.94}}, "electronic_permittivity_in_the_slab's_middle_in_r²SCAN": 2.2, "change_of_the_vacuum_level_from_the_clean_face's_in_r²SCAN_eV": -0.51}, "lines": [{"line": "Ta 4f7/2", "atom": "Ta1", "which_is": "Ta in Ta(OEt)5, bonded to 5 O, and to O of the surface", "atoms_like_it_with_itself": 1, "bond_lengths_ang": {"O": [1.88, 1.89, 1.9, 1.98, 2.05], "surface O": [2.29]}, "height_over_the_clean_face's_outermost_heavy_atom_ang": 2.1, "binding_energy_eV": {"r²SCAN": 31.43, "HSE06": 31.51, "PBEsol": 30.83}, "shifts": [{"from": "free Ta(OEt)5's Ta bonded to 5 O", "eV": {"r²SCAN": 0.27, "HSE06": 0.28, "PBEsol": 0.21}, "initial-state_part_in_r²SCAN_eV": 0.89, "final-state_part_in_r²SCAN_eV": -0.62}], "in_r²SCAN": {"bader_charge_without_and_with_the_hole_e": [2.92, 2.78], "species'_gain_of_bader_electrons_with_the_hole": 0.11, "correction_for_the_hole's_images_already_included_eV": 2.29}}, {"line": "O 1s", "atom": "O2", "which_is": "O in Ta(OEt)5, bonded to C and Ta", "atoms_like_it_with_itself": 5, "bond_lengths_ang": {"C": [1.41], "Ta": [1.9]}, "height_over_the_clean_face's_outermost_heavy_atom_ang": 2.2, "binding_energy_eV": {"r²SCAN": 536.51, "HSE06": 536.49, "PBEsol": 536.6}, "shifts": [{"from": "the substrate's own line", "eV": {"r²SCAN": -1.46, "HSE06": -1.46, "PBEsol": -1.35}, "initial-state_part_in_r²SCAN_eV": -0.59, "final-state_part_in_r²SCAN_eV": -0.87}, {"from": "free Ta(OEt)5's O bonded to C and Ta", "eV": {"r²SCAN": -0.16, "HSE06": -0.2, "PBEsol": -0.18}, "initial-state_part_in_r²SCAN_eV": 0.53, "final-state_part_in_r²SCAN_eV": -0.69}], "in_r²SCAN": {"bader_charge_without_and_with_the_hole_e": [-1.16, -0.69], "species'_gain_of_bader_electrons_with_the_hole": 0.07, "range_of_the_like_atoms'_initial-state_shifts_from_this_one_eV": [-0.15, 0.39], "correction_for_the_hole's_images_already_included_eV": 2.28}}, {"line": "C 1s", "atom": "C3", "which_is": "C in Ta(OEt)5, bonded to 2 H, O and C", "atoms_like_it_with_itself": 5, "bond_lengths_ang": {"H": [1.1, 1.1], "O": [1.41], "C": [1.51]}, "height_over_the_clean_face's_outermost_heavy_atom_ang": 1.5, "binding_energy_eV": {"r²SCAN": 291.4, "HSE06": 291.44, "PBEsol": 291.35}, "shifts": [{"from": "free Ta(OEt)5's C bonded to 2 H, O and C", "eV": {"r²SCAN": -0.28, "HSE06": -0.28, "PBEsol": -0.32}, "initial-state_part_in_r²SCAN_eV": 0.38, "final-state_part_in_r²SCAN_eV": -0.66}], "in_r²SCAN": {"bader_charge_without_and_with_the_hole_e": [0.48, -0.54], "species'_gain_of_bader_electrons_with_the_hole": 0.06, "range_of_the_like_atoms'_initial-state_shifts_from_this_one_eV": [-0.05, 0.37], "correction_for_the_hole's_images_already_included_eV": 2.25}}, {"line": "C 1s", "atom": "C4", "which_is": "C in Ta(OEt)5, bonded to 3 H and C", "atoms_like_it_with_itself": 5, "bond_lengths_ang": {"H": [1.09, 1.09, 1.09], "C": [1.52]}, "height_over_the_clean_face's_outermost_heavy_atom_ang": 1.8, "binding_energy_eV": {"r²SCAN": 290.01, "HSE06": 290.02, "PBEsol": 289.99}, "shifts": [{"from": "free Ta(OEt)5's C bonded to 3 H and C", "eV": {"r²SCAN": -0.33, "HSE06": -0.34, "PBEsol": -0.35}, "initial-state_part_in_r²SCAN_eV": 0.38, "final-state_part_in_r²SCAN_eV": -0.71}], "in_r²SCAN": {"bader_charge_without_and_with_the_hole_e": [-0.02, -1.1], "species'_gain_of_bader_electrons_with_the_hole": 0.05, "range_of_the_like_atoms'_initial-state_shifts_from_this_one_eV": [-0.09, 0.23], "correction_for_the_hole's_images_already_included_eV": 2.25}}, {"line": "O 1s", "atom": "O5", "which_is": "surface O bonded to H and Si, and to Ta of the species", "atoms_like_it_with_itself": 1, "bond_lengths_ang": {"H": [1.0], "Si": [1.65], "species Ta": [2.29]}, "hydrogen_bonds": ["donated to O, 1.72 Å from the H"], "height_over_the_clean_face's_outermost_heavy_atom_ang": -0.1, "binding_energy_eV": {"r²SCAN": 538.54, "HSE06": 538.56, "PBEsol": 538.45}, "shifts": [{"from": "the substrate's own line", "eV": {"r²SCAN": 0.57, "HSE06": 0.61, "PBEsol": 0.51}, "initial-state_part_in_r²SCAN_eV": 0.68, "final-state_part_in_r²SCAN_eV": -0.11}], "in_r²SCAN": {"bader_charge_without_and_with_the_hole_e": [-1.49, -0.91], "correction_for_the_hole's_images_already_included_eV": 2.13}}], "agreement_of_the_functionals": {"shifts_whose_sign_they_agree_on": 6, "shifts_whose_sign_they_disagree_on": 0, "their_mean_span": "0.07 eV, or 13% of the shifts' mean size"}, "clean_face's_top_atoms'_binding_energies_in_r²SCAN_eV": ["O bonded to H and Si, 0.3 Å deep: 538.52", "O bonded to 2 Si, 1.3 Å deep: 538.13", "O bonded to 2 Si, 1.9 Å deep: 538.04", "O bonded to 2 Si, 2.9 Å deep: 537.98"], "structure": {"about": "In Å, with z along the outward normal. The atoms with lines are numbered, and the rest of the species and the slab's nearest atoms follow.", "cell_ang": [[12.857, 0.0, 0.0], [-2.052, 12.692, 0.0], [0.0, 0.0, 25.0]], "atoms": ["Ta1 0.00 0.00 0.00", "O2 1.83 0.49 0.12", "C3 3.07 0.45 -0.55", "C4 0.94 3.63 -0.35", "O5 0.44 0.05 -2.25", "C -0.37 1.72 3.35", "C 0.32 0.41 3.02", "O -0.24 -0.17 1.85", "H 0.06 2.16 4.25", "H -0.24 2.43 2.53", "H -1.43 1.56 3.51", "H 1.39 0.57 2.85", "H 0.20 -0.30 3.84", "C -0.46 3.12 -0.64", "O -0.61 1.76 -0.31", "H 1.68 3.09 -0.95", "H 1.19 3.50 0.70", "H 1.01 4.69 -0.60", "H -0.69 3.26 -1.71", "H -1.20 3.69 -0.08", "C -3.72 -2.13 -0.34", "C -2.21 -2.12 -0.44", "O -1.71 -0.79 -0.60", "H -4.05 -1.52 0.50", "H -4.19 -1.77 -1.25", "H -4.06 -3.16 -0.17", "H -1.88 -2.73 -1.29", "H -1.76 -2.56 0.46", "C 4.23 0.45 0.42", "H 4.21 1.35 1.04", "H 4.18 -0.42 1.08", "H 5.17 0.42 -0.12", "H 3.14 1.31 -1.22", "H 3.10 -0.45 -1.18", "C 1.65 -4.04 0.32", "C 1.69 -2.53 0.49", "O 0.64 -1.93 -0.27", "H 2.44 -4.50 0.92", "H 0.69 -4.44 0.64", "H 1.82 -4.32 -0.72", "H 2.66 -2.14 0.16", "H 1.56 -2.26 1.54", "H 0.47 -0.91 -2.50", "H 0.54 -2.56 -1.60", "H -2.58 -0.07 -1.74", "Si 0.59 1.01 -3.59", "O 0.52 -2.62 -2.63", "O 0.80 -0.06 -4.77", "O -0.76 1.85 -3.85", "O -3.11 0.34 -2.49", "H 4.04 -3.71 -2.00", "H -3.23 2.56 -2.03", "O 1.81 2.05 -3.44", "O 4.16 -2.76 -2.02", "O 2.95 -1.25 -3.86", "O -2.45 -1.86 -3.92", "O -3.51 3.49 -2.09", "O -1.93 5.28 -3.39", "O 4.41 -6.11 -2.39", "Si 4.30 -2.07 -3.48", "Si -3.28 -0.47 -3.88", "O -3.58 -4.22 -3.40", "O -4.81 -0.90 -4.19", "O -0.83 7.69 -3.80", "Si -3.17 4.25 -3.49", "Si -2.57 -3.41 -4.37"]}, "run_times": ["the ground state of a slab in VASP, in PBEsol and then r²SCAN and then HSE06, with its answer to a field (153 atoms): 1,755 s on 16 vCPUs (AMD EPYC).", "a core hole of a slab in VASP, in PBEsol and then r²SCAN and then HSE06, 5 runs (153 atoms): 926 to 1,328 s each on 16 vCPUs (AMD EPYC)."]}